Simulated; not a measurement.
{"formula": "Cs2Tm2HfTe6", "space_group": "C2/m", "property": "band gap", "method": {"name": "HSE06, without phonons or spin–orbit coupling, but for the values that name the coupling", "program": "our DFT code", "known_error": "In our tests on six semiconductors with 4f electrons in the core, HSE06's gap was narrower than the measured one, mostly an edge of absorption, by 0.35 eV on average and by up to 0.6."}, "notes": ["Real 4f levels can lie within the gap, and absorb light below it.", "Coordinates of k are in the reciprocal axes of the conventional cell.", "The remaining notes are on the crystal's structure and ground state.", "Tm is calculated as trivalent, with its 4f electrons held in the core, so their moment and levels are left out. Its PAW file is pslibrary's, regenerated with an added f projector that was set by agreement with VASP.", "Tm's empty 4f level may really lie below the conduction band, and narrow the gap.", "The ground state's values with spin–orbit coupling are our DFT code's without it, plus the changes that VASP finds in r²SCAN, since our DFT code can't add it with our PAW files that hold 4f electrons in the core."], "caution": "The crystal's structure or ground state is in some doubt; see the notes after the results.", "structure": {"cell": {"a": 7.411, "b": 12.826, "c": 9.407, "beta": 105.98}, "sites": [["Cs", "4g", 0, 0.1705, 0], ["Tm", "4h", 0, 0.332, 0.5], ["Hf", "2c", 0, 0, 0.5], ["Te", "4i", 0.2581, 0, 0.3146], ["Te", "8j", 0.2273, 0.1586, 0.6874]], "relaxed_in": "r²SCAN+rVV10", "starting_structure": "a calculated one from the Alexandria database"}, "values": {"band_gap_eV": 1.43, "gap_type": "indirect", "valence_top_at": "Γ", "conduction_bottom_at": "zone-boundary point k = (0, 1, 0)", "least_direct_gap_eV": 1.99, "least_direct_gap_at": "Γ", "band_gap_with_spin_orbit_eV": 1.11, "least_direct_gap_with_spin_orbit_eV": 1.62}, "ground_state": {"method": "r²SCAN+rVV10", "program": "our DFT code", "energy_above_hull_meV_per_atom": 7, "band_gap_eV": 1.08, "band_gap_with_spin_orbit_eV": 0.76, "magnetic_order_without_4f_moments": "none"}, "notes_on_the_results": {"notes": ["The gap with spin–orbit coupling is HSE06's, less the 0.32 eV that the coupling takes from the gap in VASP's r²SCAN on this structure. That is only an estimate, and may be too wide, since VASP's band edges weren't searched for. The least direct gap with it is estimated in the same way. The coupling can't be added in our DFT code, since our PAW files with 4f electrons in the core are only scalar-relativistic.", "The remaining notes are on the crystal's structure and ground state.", "The ground state's band edges weren't searched for again with spin–orbit coupling, so its gap with that may be too wide."]}, "run_times": {"this_property": ["Our DFT code, HSE06 single point with band energies (11 atoms, 45 k-points, bands at 7 k-points): 3.9 min on 32 vCPUs (Intel Xeon)."]}}